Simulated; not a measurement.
{"formula": "BeAs2", "space_group": "C2/c", "property": "spin–orbit splittings at the band edges", "method": {"name": "r²SCAN with spin–orbit coupling", "program": "dft", "known_error": "In our tests on 11 semiconductors with no atom heavier than tellurium, r²SCAN's split-off energies were typically 5% under the measured ones (in Carrier and Wei, arXiv:cond-mat/0403409), while its gaps are usually too narrow, and its spin splittings have had only one test against measurement (Sakano et al., arXiv:1205.3005)."}, "notes": ["The bands, and so the gap, were made self-consistent with spin–orbit coupling, with no atom moved.", "The crystal has an inversion, which with time reversal keeps every level twofold, so no band's spins are split."], "caution": "Some of these results are doubtful; see the notes after them.", "structure": {"cell": {"a": 10.694, "b": 10.692, "c": 8.369, "beta": 108.61}, "sites": [["Be", "8f", 0.0826, 0.1862, 0.0755], ["Be", "8f", 0.17, 0.4389, 0.4242], ["As", "4e", 0, 0.0746, 0.25], ["As", "4e", 0, 0.5503, 0.25], ["As", "8f", 0.0798, 0.3125, 0.5705], ["As", "8f", 0.1691, 0.0627, 0.9273], ["As", "8f", 0.2381, 0.3122, 0.2504]], "relaxed_in": "r²SCAN", "starting_structure": "a guess, made by putting other elements into another crystal's structure, and relaxing or resizing it with learned potentials"}, "values": {"r²SCAN_gap_without_the_coupling_eV": 0.63, "r²SCAN_gap_with_the_coupling_eV": 0.55, "valence_top_at": "Γ", "conduction_bottom_at": "Γ", "valence_spin_splitting_meV": 0, "valence_spin_splitting_coefficient_α_eV_Å": 0, "conduction_spin_splitting_meV": 0, "conduction_spin_splitting_coefficient_α_eV_Å": 0}, "ground_state": {"method": "r²SCAN", "program": "dft", "energy_above_hull_meV_per_atom": 0, "magnetic_order": "none"}, "notes_on_the_results": {"notes": ["Without the coupling, the valence edge at Γ has three levels within 463 meV. With it, the second pair of levels there lies 144 meV lower than the first, and the third 589 meV lower. The closest fit to one threefold level has a split-off energy of 267 meV. That doesn't count as a value, since levels so far apart may be unrelated, and fit by chance.", "Without the coupling, the conduction edge at Γ has three levels within 202 meV. With it, the second pair of levels there lies 95 meV higher than the first, and the third 205 meV higher. The closest fit to one threefold level has a split-off energy of 23 meV. That doesn't count as a value, since unrelated levels can fit so small an energy by chance.", "The remaining notes are on the crystal's structure and ground state.", "At its size, the gap in r²SCAN is typically 20 to 40% too narrow, by our tests, and can be under half the real one."]}, "run_times": {"this_property": ["r²SCAN+SOC single point with band energies (24 atoms, 45 k-points, with a search for the band edges over many further k-points): 37 s on 16 vCPUs (AMD EPYC)."]}}